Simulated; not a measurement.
{"formula": "Al2Si2O7", "space_group": "C2/c", "property": "elastic stiffness", "method": {"name": "r²SCAN, from the stresses under strains of about 1% with the atoms relaxed, at 0 K", "program": "dft", "known_error": "In our tests of r²SCAN on semiconductors and insulators without moments, the bulk modulus was typically 6% from the measured one (167 crystals), and the shear modulus 4%, mostly too high (57)."}, "notes": ["The constants are the independent ones, in Voigt's notation, with x along a and y in the plane of a and b.", "The first three moduli are a polycrystal's, as Hill's means of Reuss's and Voigt's bounds, and they give the sound speeds and the Debye temperature. The hydrostatic bulk modulus is a single crystal's, in the limit of zero pressure. The minimum conductivity is Cahill's estimate of what vibrations alone would carry in the same solid fully disordered, at high temperature, and isn't the crystal's.", "An elastically stable crystal can still have unstable vibrations.", "The remaining notes are on the crystal's structure and ground state.", "The gap in r²SCAN is typically 20 to 30% too narrow, by our tests."], "structure": {"cell": {"a": 6.91, "b": 7.656, "c": 9.4, "beta": 111.5}, "sites": [["Al", "8f", 0.1753, 0.0743, 0.4782], ["Si", "8f", 0.2386, 0.2533, 0.7953], ["O", "4e", 0, 0.6817, 0.25], ["O", "8f", 0.1078, 0.0901, 0.1055], ["O", "8f", 0.2144, 0.4209, 0.106], ["O", "8f", 0.2192, 0.2685, 0.366]], "relaxed_in": "r²SCAN", "starting_structure": "a calculated one from the Materials Project"}, "values": {"bulk_modulus_GPa": 146, "shear_modulus_GPa": 88.1, "young_modulus_GPa": 220, "poisson_ratio": 0.25, "elastically_stable": true, "elastic_constants_GPa": {"C11": 173, "C12": 83.2, "C13": 91.1, "C22": 320, "C23": 118, "C33": 310, "C44": 110, "C55": 97.8, "C66": 78.2, "C15": -4.9, "C25": 6.4, "C35": -35.3, "C46": -1.4}, "density_g_per_cm3": 3.19, "hydrostatic_bulk_modulus_GPa": 138, "bulk_modulus_bounds_GPa": [138, 154], "shear_modulus_bounds_GPa": [84.9, 91.3], "universal_anisotropy_index": 0.5, "bulk_over_shear_modulus": 1.66, "young_moduli_along_x_y_z_GPa": [137, 256, 230], "linear_compressibilities_along_x_y_z_per_TPa": [4.34, 1.44, 1.48], "longitudinal_sound_speed_km_per_s": 9.09, "transverse_sound_speed_km_per_s": 5.26, "mean_sound_speed_km_per_s": 5.83, "debye_temperature_K": 793, "minimum_lattice_thermal_conductivity_W_per_m_K": 2.3}, "measured": ["Measured on Al2Si2O7 (metakaolinite): density 2.6 g/cm³ (298 K)."], "ground_state": {"method": "r²SCAN", "program": "dft", "energy_above_hull_meV_per_atom": 8, "magnetic_order": "none"}, "run_times": {"this_property": ["r²SCAN relaxation in a fixed cell for the elastic constants, 6 runs (22 atoms, 96 k-points, 5 steps): 31 to 77 s each on 4 vCPUs, summing to 4.8 min.", "r²SCAN relaxation in a fixed cell for the elastic constants (22 atoms, 96 k-points, 5 steps): 3 s on one H100 GPU.", "r²SCAN relaxation in a fixed cell for the elastic constants, 2 runs (22 atoms, 96 k-points): 11 s (5 steps) and 12 s (2 steps) on 16 vCPUs (AMD EPYC).", "Together these used 25 vCPU-minutes and 3 s of an H100."]}}